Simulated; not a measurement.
{"material": "amorphous SiO₂/largely crystalline HfO₂ with an oxide layer of 50% Sr and 50% Ti", "family": "dipole layers between amorphous silica and largely crystalline hafnia", "design": {"dopant": "Sr", "codopant": "Ti", "share": 50}, "added_cations_1e14_per_cm2": {"Sr": 3.63, "Ti": 3.63}, "method": "Learned potentials made this structure. NEP89 quenched the two films, and PET-MAD relaxed them, and then, with every mass set to 25 u, melted the middle of the stack at 5000 K, held it at 3200 K for 4.5 ps, cooled it to 1400 K in 9 ps and then to 100 K, and relaxed it. r²SCAN at 500 eV (PAW, Γ point, dipole correction) then relaxed it for up to 12 steps, towards 0.12 eV/Å. Atoms tagged 0 stayed where the potentials put them, and those tagged 2 moved as one body. The undoped stacks' and crystalline oxides' values were calculated beforehand in the DFT code, with the same PAW files. A threshold shift is the vacuum step of a blank, which is the same stack with a layer of HfO₂, less this stack's.", "check_against_measurements": "This method missed its check: for six elements, differences between mean shifts were 0.32 V off, where 0.25 was allowed and predicting no change gives 0.44. That supports a large change's direction, and not its size. The other quantities are unchecked. Measured with Sr alone, in other stacks: the most negative of five caps of unknown dose (Kirsch et al., Applied Physics Letters, 2008), whose shifts were 0.25 to 0.6 V in size (Sivasubramani et al., VLSI Symposium 2007). Measured with Ti alone, in other stacks: about +0.25 V for 1 nm of its oxide (Maeng et al., Applied Physics Letters 96, 082905, 2010).", "limits": "There is no silicon channel, gate metal or fixed charge, and the layer was put at the interface by hand. The potentials have no explicit long-range electrostatics. PET-MAD's energies favour large dipoles more than r²SCAN's do, so it probably exaggerates differences between layers. The slab's free faces can set its gap. The melt's height is fixed by an assumed volume for each oxide, which the added thickness mostly repeats.", "note": "This is one small glass. Its step scatters from glass to glass by 0.6 to 1.2 V, depending on the layer, so only the mean of many is a prediction. A state's shares are as the DFT code divides it among the atoms, and another division would give other shares.", "zero_of_the_shifts": "The blank only adds HfO₂ to HfO₂, which should shift nothing, yet its vacuum step lies 0.26 ± 0.05 V from that of the stack with no layer, for an unknown cause. So the zero of these shifts is unsure by about that much, and those from the blank were mostly more negative than the measured ones.", "threshold_shift_of_all_cells_V": {"mean": -0.597, "standard_error": 0.075, "cells": 128, "mean_from_the_stack_with_no_layer": -0.332}, "r2SCAN": {"vacuum_step_hafnia_less_silica_eV": -0.37, "slab_gap_eV": 3.132, "highest_filled_state_shares": {"Si": 0.03, "O": 0.95, "Hf": 0.0, "Sr": 0.01, "Ti": 0.0}, "lowest_empty_state_shares": {"Si": 0.01, "O": 0.19, "Hf": 0.01, "Sr": 0.0, "Ti": 0.78}, "threshold_shift_V": -1.409, "largest_force_left_eV_per_angstrom": 0.153, "dopants": {"Sr": {"effective_coordination_number": 5.39, "oxygen_bond_angstrom": 2.566, "share_of_its_oxygens_on_Si": 0.42, "share_of_its_oxygens_on_Hf": 0.47}, "Ti": {"effective_coordination_number": 4.15, "oxygen_bond_angstrom": 1.857, "share_of_its_oxygens_on_Si": 0.47, "share_of_its_oxygens_on_Hf": 0.33}}, "Si_O_Si_bridges": 42, "oxygens_on_one_Si": 12, "O_O_bonds": 0}, "structure_from_the_learned_potentials": {"cell_angstrom": [10.5, 10.5, 29.0], "elements": "Si O O Si O O O O O O O O O O Si O O O O Si O Si O Si O O O Si O O Si O Si Si O O O O O Si O O Si Si Si Si Si O O O O O O Si Si O O O Si Si Si Si O O O O O O Si Si O O O O O Hf O O Hf Hf O O O Hf Hf O Hf O Hf O O Hf O O O O O O O O O O Hf Hf O Hf O Hf Hf Hf O O Hf O O O O O O O O Hf O O O O O O Hf O O Hf O Hf Hf O Hf O Hf Hf Hf O O O O O O O Sr Sr O Ti O O O Ti Ti O O O O Sr Ti Sr", "tags": "01100000110010110111111101010010011001101110101111100110110000110000011012222112121222122211122222122121112111112111221112112121122211112221212211111111111111111111", "positions_angstrom": [[5.218, 5.362, 7.976], [1.973, 8.622, 12.524], [8.273, 5.491, 9.961], [4.324, 3.213, 6.087], [1.137, 1.319, 5.902], [6.629, 0.207, 6.105], [0.399, 10.289, 8.057], [4.559, 6.758, 7.417], [0.581, 4.806, 9.445], [1.692, 0.655, 11.671], [2.836, 3.386, 5.445], [2.194, 7.564, 6.633], [1.042, 8.842, 10.032], [7.838, 1.337, 8.222], [1.344, 3.415, 9.239], [10.331, 3.947, 12.468], [4.456, 1.588, 6.216], [8.994, 9.127, 9.737], [6.631, 7.092, 11.462], [8.649, 3.67, 16.642], [5.6, 5.577, 9.513], [4.382, 9.873, 9.392], [3.606, 0.451, 10.246], [5.823, 3.008, 11.247], [0.028, 6.51, 5.484], [0.344, 5.783, 14.378], [10.154, 7.907, 7.638], [1.214, 9.617, 11.483], [5.563, 3.87, 5.211], [4.366, 4.037, 7.509], [0.955, 4.821, 13.132], [4.326, 9.26, 6.264], [7.028, 4.199, 5.912], [9.433, 4.767, 9.083], [10.194, 9.812, 11.995], [3.38, 8.829, 8.629], [7.637, 2.713, 6.121], [5.432, 9.101, 10.339], [4.274, 2.856, 10.874], [1.472, 2.885, 6.181], [1.794, 5.933, 12.227], [7.775, 9.554, 12.329], [5.411, 8.19, 11.675], [0.607, 7.782, 6.314], [2.762, 7.161, 12.684], [0.201, 0.11, 6.435], [8.8, 9.933, 11.176], [6.336, 4.501, 11.714], [7.585, 2.489, 16.406], [1.744, 1.19, 14.899], [5.314, 9.164, 13.018], [1.792, 2.91, 7.773], [9.182, 0.542, 6.124], [6.756, 5.677, 10.67], [8.151, 2.035, 9.602], [9.522, 5.233, 7.534], [6.79, 2.79, 9.949], [1.935, 2.688, 10.459], [10.381, 8.952, 8.87], [7.81, 1.194, 6.62], [5.103, 0.162, 6.657], [3.623, 8.076, 7.203], [9.348, 3.129, 9.262], [8.68, 1.027, 10.741], [5.194, 0.178, 8.265], [0.514, 9.245, 5.6], [6.644, 5.122, 7.208], [0.252, 3.848, 5.708], [9.777, 5.136, 5.947], [3.091, 1.638, 11.248], [3.693, 1.476, 12.83], [8.309, 4.967, 5.225], [7.29, 1.721, 19.643], [5.417, 8.423, 21.965], [5.418, 5.704, 21.78], [1.92, 6.958, 23.362], [1.919, 5.704, 21.78], [5.609, 10.182, 18.017], [8.958, 5.645, 19.656], [5.415, 1.703, 23.354], [7.201, 9.642, 20.086], [3.665, 0.41, 23.718], [3.67, 9.845, 20.002], [7.166, 9.54, 22.25], [0.167, 4.295, 22.268], [1.914, 3.178, 21.972], [3.624, 8.504, 18.376], [7.164, 2.85, 23.788], [8.914, 1.703, 23.356], [8.917, 3.181, 21.975], [7.085, 9.384, 16.17], [3.694, 3.265, 18.197], [5.654, 7.523, 18.409], [7.166, 8.104, 23.784], [1.91, 0.454, 21.767], [8.921, 5.709, 21.786], [8.914, 0.456, 21.767], [1.919, 8.425, 21.964], [0.188, 4.456, 20.101], [0.165, 2.849, 23.789], [5.415, 0.452, 21.766], [3.8, 8.554, 16.44], [3.667, 4.293, 22.26], [1.949, 0.628, 19.585], [1.86, 4.593, 18.121], [5.247, 5.823, 19.548], [3.668, 8.106, 23.783], [1.959, 5.921, 19.678], [6.241, 0.97, 16.393], [0.396, 3.228, 18.316], [8.411, 5.077, 15.854], [3.643, 4.501, 20.108], [5.418, 6.956, 23.363], [8.528, 7.252, 18.519], [4.701, 5.021, 17.836], [5.283, 2.1, 17.836], [7.164, 0.408, 23.723], [3.67, 5.661, 23.735], [3.645, 7.066, 19.922], [8.193, 7.572, 14.487], [3.693, 1.865, 19.841], [3.668, 9.541, 22.247], [7.094, 5.025, 20.099], [0.022, 1.731, 19.612], [7.168, 5.661, 23.741], [1.774, 9.738, 18.086], [8.918, 8.427, 21.972], [0.192, 9.714, 20.146], [8.876, 0.577, 19.731], [5.417, 3.177, 21.969], [0.175, 5.662, 23.744], [1.914, 1.703, 23.355], [1.978, 2.002, 18.063], [5.454, 0.894, 19.633], [7.223, 8.789, 18.189], [10.166, 3.089, 16.4], [0.169, 9.543, 22.248], [0.162, 0.408, 23.724], [8.92, 6.96, 23.369], [0.12, 8.394, 18.443], [7.167, 4.295, 22.266], [1.959, 7.262, 18.092], [3.665, 2.85, 23.784], [0.172, 8.106, 23.782], [9.05, 9.867, 18.113], [3.379, 3.303, 16.131], [3.218, 7.047, 14.211], [7.0, 0.588, 14.399], [2.399, 5.591, 15.979], [5.462, 7.573, 15.202], [9.67, 10.083, 14.68], [5.451, 0.612, 13.374], [0.157, 6.955, 19.846], [6.238, 1.864, 12.306], [2.073, 3.824, 13.851], [3.006, 2.332, 14.644], [8.13, 9.49, 14.34], [4.703, 1.141, 15.067], [8.916, 4.148, 18.223], [4.064, 7.267, 11.704], [10.352, 7.588, 16.456], [10.306, 1.765, 13.492], [9.425, 6.53, 15.305], [1.734, 9.326, 15.382]]}, "structure_after_r2SCAN": {"cell_angstrom": [10.5, 10.5, 29.0], "elements": "Si O O Si O O O O O O O O O O Si O O O O Si O Si O Si O O O Si O O Si O Si Si O O O O O Si O O Si Si Si Si Si O O O O O O Si Si O O O Si Si Si Si O O O O O O Si Si O O O O O Hf O O Hf Hf O O O Hf Hf O Hf O Hf O O Hf O O O O O O O O O O Hf Hf O Hf O Hf Hf Hf O O Hf O O O O O O O O Hf O O O O O O Hf O O Hf O Hf Hf O Hf O Hf Hf Hf O O O O O O O Sr Sr O Ti O O O Ti Ti O O O O Sr Ti Sr", "tags": "01100000110010110111111101010010011001101110101111100110110000110000011012222112121222122211122222122121112111112111221112112121122211112221212211111111111111111111", "positions_angstrom": [[5.218, 5.362, 7.976], [1.931, 8.38, 12.465], [8.282, 5.368, 9.969], [4.324, 3.213, 6.087], [1.137, 1.319, 5.902], [6.629, 0.207, 6.105], [0.399, 10.289, 8.057], [4.559, 6.758, 7.417], [0.622, 4.816, 9.421], [1.805, 0.407, 11.36], [2.836, 3.386, 5.445], [2.194, 7.564, 6.633], [1.012, 8.646, 9.986], [7.838, 1.337, 8.222], [1.158, 3.303, 9.223], [10.11, 3.832, 12.103], [4.456, 1.588, 6.216], [8.988, 9.143, 9.692], [6.587, 6.904, 11.503], [8.227, 3.413, 16.276], [5.611, 5.504, 9.509], [4.502, 9.757, 9.378], [3.983, 0.256, 10.484], [5.819, 2.875, 11.113], [0.028, 6.51, 5.484], [0.123, 5.671, 14.023], [10.154, 7.907, 7.638], [1.23, 9.429, 11.422], [5.563, 3.87, 5.211], [4.366, 4.037, 7.509], [0.739, 4.685, 12.805], [4.326, 9.26, 6.264], [7.028, 4.199, 5.912], [9.498, 4.767, 9.087], [10.227, 9.702, 11.976], [3.38, 8.829, 8.629], [7.637, 2.713, 6.121], [5.583, 8.808, 10.1], [4.312, 2.731, 10.584], [1.472, 2.885, 6.181], [1.652, 5.749, 11.911], [7.734, 9.498, 12.193], [5.35, 7.986, 11.476], [0.607, 7.782, 6.314], [2.714, 6.888, 12.395], [0.201, 0.11, 6.435], [8.846, 9.897, 11.148], [6.262, 4.351, 11.706], [7.09, 2.305, 16.087], [1.431, 0.982, 14.535], [5.204, 8.98, 12.788], [1.792, 2.91, 7.773], [9.182, 0.542, 6.124], [6.75, 5.516, 10.678], [8.288, 1.999, 9.584], [9.522, 5.233, 7.534], [6.982, 2.831, 9.946], [1.906, 2.548, 10.353], [10.381, 8.952, 8.87], [7.81, 1.194, 6.62], [5.103, 0.162, 6.657], [3.623, 8.076, 7.203], [9.58, 3.046, 9.179], [8.805, 1.008, 10.736], [5.194, 0.178, 8.265], [0.514, 9.245, 5.6], [6.644, 5.122, 7.208], [0.252, 3.848, 5.708], [9.777, 5.136, 5.947], [3.104, 1.538, 11.062], [3.583, 1.573, 12.657], [8.309, 4.967, 5.225], [6.867, 1.306, 19.252], [5.0, 8.015, 21.636], [5.001, 5.296, 21.451], [1.503, 6.55, 23.033], [1.502, 5.297, 21.451], [5.134, 9.78, 17.702], [8.551, 5.282, 19.339], [4.998, 1.295, 23.024], [6.785, 9.256, 19.771], [3.248, 0.002, 23.389], [3.26, 9.466, 19.688], [6.749, 9.133, 21.921], [-0.25, 3.888, 21.939], [1.497, 2.77, 21.642], [3.242, 8.105, 18.071], [6.747, 2.442, 23.459], [8.497, 1.295, 23.027], [8.5, 2.773, 21.646], [6.714, 9.11, 15.896], [3.274, 2.911, 17.91], [5.285, 7.139, 18.099], [6.749, 7.697, 23.455], [1.493, 0.046, 21.438], [8.504, 5.301, 21.457], [8.497, 0.048, 21.438], [1.502, 8.017, 21.635], [-0.225, 4.058, 19.751], [-0.252, 2.442, 23.46], [4.998, 0.044, 21.437], [3.337, 7.964, 16.12], [3.25, 3.885, 21.931], [1.532, 0.265, 19.253], [1.435, 4.245, 17.757], [4.855, 5.448, 19.229], [3.251, 7.698, 23.454], [1.535, 5.534, 19.361], [5.855, 0.667, 16.153], [-0.014, 2.874, 17.945], [8.102, 4.81, 15.436], [3.228, 4.118, 19.775], [5.001, 6.549, 23.034], [8.133, 6.903, 18.206], [4.293, 4.675, 17.524], [4.853, 1.733, 17.573], [6.747, 0.0, 23.394], [3.253, 5.253, 23.406], [3.248, 6.683, 19.598], [7.928, 7.378, 14.19], [3.247, 1.486, 19.545], [3.251, 9.133, 21.917], [6.693, 4.631, 19.76], [-0.395, 1.366, 19.231], [6.751, 5.254, 23.411], [1.399, 9.388, 17.749], [8.501, 8.02, 21.643], [-0.199, 9.343, 19.818], [8.473, 0.214, 19.411], [5.0, 2.769, 21.64], [-0.242, 5.254, 23.414], [1.497, 1.295, 23.026], [1.574, 1.65, 17.713], [5.003, 0.493, 19.33], [6.826, 8.442, 17.902], [9.701, 2.714, 16.014], [-0.248, 9.135, 21.919], [-0.255, 0.0, 23.394], [8.503, 6.552, 23.04], [-0.287, 8.017, 18.17], [6.75, 3.887, 21.936], [1.527, 6.91, 17.84], [3.248, 2.443, 23.455], [-0.245, 7.698, 23.453], [8.649, 9.502, 17.812], [3.082, 3.029, 15.842], [3.305, 6.505, 13.81], [6.725, 0.402, 14.204], [2.223, 5.425, 15.719], [5.261, 7.19, 14.973], [9.361, 9.938, 14.6], [5.239, 0.428, 13.128], [-0.263, 6.572, 19.565], [6.159, 1.665, 12.116], [1.74, 3.649, 13.617], [2.695, 2.149, 14.339], [7.858, 9.302, 14.167], [4.366, 0.756, 14.811], [8.549, 3.885, 17.83], [3.946, 7.16, 11.345], [9.994, 7.315, 16.159], [9.872, 1.808, 13.582], [9.144, 6.294, 14.957], [1.332, 9.184, 15.184]]}, "run_times": ["melt and quench of 2 cells with the learned potential PET-MAD, 64 runs (164 atoms): 2,207 to 5,026 s each on 4 vCPUs (AMD EPYC, Intel Xeon).", "r²SCAN relaxation, 128 runs (164 atoms): 118 to 1,129 s each on 16 vCPUs (AMD EPYC, Intel Xeon).", "HSE06 single point, 4 runs (164 atoms): 443 to 894 s each on 16 vCPUs (AMD EPYC, Intel Xeon)."]}